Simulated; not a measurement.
{"formula": "NdPd2Si", "space_group": "Pnma", "property": "electron–phonon coupling and superconductivity", "method": {"name": "Harmonic phonons and their coupling to the electrons by linear response in r²SCAN, without spin–orbit coupling, and then the isotropic Eliashberg equations, with an assumed μ* of 0.13, the conventional value (arXiv:cond-mat/9604124), which we take at the phonons' root mean square energy", "program": "our DFT code", "known_error": "In our tests on 39 superconductors it gave 0.3 to 5.5 times the measured transition temperature, and typically 1.3 times, on 20 its λ was typically 1.5 times the value inferred from experiment, and a few metals that hardly superconduct, or don't, got transitions of up to 12 K, but no crystal in those tests has 4f moments."}, "notes": ["The mesh of phonons stands for a supercell 11 Å wide. The electrons' smearing of 0.4 eV, with which the phonons were calculated, can hide a weak charge-density wave. For the sums over the Fermi surface, the phonons and their coupling were interpolated onto a much denser mesh.", "With an eighth of the points on the mesh for the Fermi surface, λ comes out within 1%, and the transition within 0.1 K. The full mesh's density of states is within 3% of the converged one. The phonons' own mesh wasn't refined. At q = (0, 0, 0.5), q = (0, 0.5, 0), q = (0.5, 0, 0) and q = (0.5, 0.5, 0.5) in the reciprocal axes of the cell that is given, where a distortion would double the primitive cell, the phonons are merely interpolated, so an instability there could be missed.", "The 4f moments of Nd, which would break the pairs and could remove any transition, are left out.", "Our own script gets the gap at 0 K, which is Δ and not 2Δ, from the isotropic transition by Mitrović's fit, the coherence length from that gap, and the penetration depth from λ and the plasma energy, as means over directions for a crystal without defects.", "The remaining notes are on the crystal's structure and ground state.", "Nd is calculated as trivalent, with its 4f electrons held in the core, so their moment and levels are left out. Its PAW file is pslibrary's, regenerated with an added f projector that was set by agreement with VASP."], "caution": "Some of these results are doubtful; see the notes after them.", "values": {"electron_phonon_coupling_lambda": 0.47, "lambda_by_the_element_that_moves": {"Nd": 0.13, "Pd": 0.26, "Si": 0.07}, "three_lowest_branches_share_of_lambda_percent": 20, "most_strongly_coupled_share_of_the_zone_that_gives_half_of_lambda_percent": 37, "superconducting_temperature_without_4f_moments_K": 0.61, "superconducting_temperature_at_other_mu_star_without_4f_moments_K": {"0.10": 1.1, "0.16": 0.29}, "superconducting_temperature_anisotropic_without_4f_moments_K": 0.68, "superconducting_temperature_by_mcmillans_formula_without_4f_moments_K": 0.72, "superconducting_temperature_by_allen_and_dynes_formula_without_4f_moments_K": 0.73, "superconducting_gap_without_4f_moments_meV": 0.092, "london_penetration_depth_without_4f_moments_nm": 100, "coherence_length_without_4f_moments_nm": 470, "sommerfeld_coefficient_with_phonon_enhancement_mJ_per_K2_per_mol_of_formula_units": 5.8, "states_of_both_spins_at_fermi_level_per_eV_per_atom": 0.42, "plasma_energy_eV": 2.3, "root_mean_square_fermi_speed_1e6_m_per_s": 0.31, "coupling_weighted_logarithmic_mean_phonon_energy_meV": 11, "coupling_weighted_root_mean_square_phonon_energy_meV": 17, "lambda_times_mean_square_phonon_energy_meV2": 130, "phonon_energy_below_which_half_of_lambda_lies_meV": 11, "highest_phonon_energy_meV": 40}, "structure": {"cell": {"a": 7.555, "b": 6.904, "c": 5.676}, "sites": [["Nd", "4c", 0.0311, 0.25, 0.1459], ["Pd", "8d", 0.1736, 0.0524, 0.5928], ["Si", "4c", 0.3745, 0.25, 0.8513]], "relaxed_in": "r²SCAN", "starting_structure": "a calculated one from the Materials Project"}, "ground_state": {"method": "r²SCAN", "program": "our DFT code", "energy_above_hull_meV_per_atom": 0, "magnetic_order_without_4f_moments": "none"}, "notes_on_the_results": {"notes": ["The anisotropic transition temperature is from equations that let the gap vary over the Fermi surface, and follow the density of states away from the Fermi level. At a quarter of that temperature, the middle 90% of the states at the Fermi level have gaps of 0.071 to 0.116 meV, a spread of 44% of their mean. With a transition under 1 K, that spread is unsure, and isn't among the values."]}, "run_times": {"this_property": ["Our DFT code, r²SCAN single point (16 atoms, 36 k-points): 6 s on 4 vCPUs (AMD EPYC).", "Our DFT code, r²SCAN single point (16 atoms, 300 k-points): 16 s on 16 vCPUs (Intel Xeon).", "Our DFT code, r²SCAN relaxation (16 atoms, 144 k-points, 2 steps): 18 s on 16 vCPUs (Intel Xeon).", "Our DFT code, r²SCAN DFPT electron–phonon coupling with its ground state, Boltzmann resistivity and Eliashberg equations (16 atoms, 108 k-points, 4-point q-mesh, 2,048-point fine k- and q-mesh): 94 min on 60 vCPUs (Intel Xeon).", "Together these used 94 vCPU-hours."]}}